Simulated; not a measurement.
{"formula": "Zr3AlC2", "space_group": "P6_3/mmc", "property": "relaxed structure and formation energy", "method": {"name": "r²SCAN", "program": "dft", "known_error": "On alloys and other crystals with few anions or none in our tests, it missed measured formation enthalpies by 0.05 eV per atom and volumes by 1.5% on average. Its competing phases and elements may have used one too. Put on one zero, their energies agreed within 0.13 meV per atom in nine of ten, but about one magnetic run in fifty ended in another state."}, "notes": ["A learned potential took the relaxation's first steps, and DFT finished it. No distortion of lower symmetry was looked for, except any that an order of spins or orbitals brings, so the crystal may be unstable against one.", "The hull is built from a list of measured and predicted phases of these elements, in the same method. Most of those were relaxed by a learned potential and then loosely by DFT, which in a few left the potential's cell as it was.", "In our tests the cohesive energies of 22 transition metals missed by 0.4 eV per atom on average, and a compound carries its elements' errors in proportion.", "The states at the Fermi level are averaged over about 0.1 eV.", "A label such as Zr1 counts that element's sites, in the structure's order.", "The formation energy is relative to ω-Zr (lower in r²SCAN than its usual form), fcc Al and graphite.", "Our list of phases has no other structure of this formula, so none was compared."], "structure": {"cell": {"a": 3.335, "c": 19.938}, "sites": [["Zr", "2a", 0, 0, 0], ["Zr", "4f", "1/3", "2/3", 0.1304], ["Al", "2b", 0, 0, 0.25], ["C", "4f", "1/3", "2/3", 0.5709]], "relaxed_in": "r²SCAN", "before_relaxation": {"source": "a calculated one from the Open Quantum Materials Database", "space_group": "P6_3/mmc", "cell": {"a": 3.344, "c": 19.942}, "sites": [["Zr", "2a", 0, 0, 0], ["Zr", "4f", "1/3", "2/3", 0.1307], ["Al", "2b", 0, 0, 0.25], ["C", "4f", "1/3", "2/3", 0.571]]}}, "values": {"formation_energy_eV_per_atom": -0.854, "energy_above_hull_meV_per_atom": 18, "cohesive_energy_eV_per_atom": 6.84, "band_gap_eV": 0.0, "states_at_fermi_level_per_eV_per_atom": 0.26, "unenhanced_sommerfeld_coefficient_mJ_per_K2_per_mol_of_atoms": 0.62, "density_g_per_cm3": 5.61, "volume_Å3_per_atom": 16.01, "magnetic_order": "none", "dimensions_of_bonding": 3, "is_polar": false, "nearest_neighbours_Å": {"Zr–C": 2.26, "Zr–Al": 3.07}, "neighbours": {"Zr1": "6 C at 2.39 Å and 12 Zr (6 at 3.23 and 6 at 3.34 Å) [ZrC₆ octahedron]", "Zr2": "3 C at 2.26 Å, 3 Al at 3.07 Å and 9 Zr (3 at 3.23 and 6 at 3.34 Å)", "Al": "6 Zr at 3.07 Å", "C": "6 Zr (3 at 2.26 and 3 at 2.39 Å) [CZr₆ octahedron, angles 88 to 95°]"}, "shortest_distances_of_other_pairs_Å": {"Al–Al": 3.34}, "lowest_mixture_of_other_formulas": [{"formula": "Zr6C5", "space_group": "C2/m", "share_of_atoms": 0.733, "formation_energy_eV_per_atom": -0.975, "structure_is_from": "Alexandria"}, {"formula": "ZrAl2", "space_group": "P6_3/mmc", "share_of_atoms": 0.18, "formation_energy_eV_per_atom": -0.607, "structure_is_from": "the Materials Project"}, {"formula": "Zr6Al7", "space_group": "R-3m", "share_of_atoms": 0.087, "formation_energy_eV_per_atom": -0.558, "structure_is_by_analogy": true}], "energy_above_that_mixture_meV_per_atom": 18}, "measured": ["Measured: density 5.77 g/cm³ (theoretical density from lattice parameters)."], "notes_on_the_results": {"notes": ["Through its 6 C, Zr1 shares edges with 12 Zr, and corners with 6 Zr (Zr–C–Zr 175°). Through its 3 C, Zr2 shares edges with 3 Zr, and corners with 9 Zr (Zr–C–Zr 95 to 175°). That count leaves out Al.", "The relaxed crystal is itself among the listed phases, one built by analogy with a form of Ti₃AlC₂.", "No lower state came from starting with parallel spins."]}, "run_times": {"relaxation_and_ground_state": ["r²SCAN single point, 5 runs (12 atoms): from 9 s (98 k-points, spin-polarised) to 15 s (242 k-points, spin-polarised, light settings) on 4 vCPUs (AMD EPYC), summing to 57 s.", "r²SCAN relaxation (12 atoms, 242 k-points, 4 steps): 7 s on 16 vCPUs (AMD EPYC).", "r²SCAN single point with band energies (12 atoms, 288 k-points, bands at 138 k-points): 8 s on 16 vCPUs (AMD EPYC).", "Together these used 7.8 vCPU-minutes."]}}